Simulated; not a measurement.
{"formula": "Sr2CoMnO6", "space_group": "I4/mmm", "property": "optical response and colour of a metal", "method": {"name": "r²SCAN+U (U = 2.3 eV on Co and 1.7 eV on Mn)", "program": "dft", "known_error": "In our tests on 21 metals, its reflectance near 633 nm missed the measured one by 4 percentage points in the median, but by 19 to 28 in copper, TiN and AuAl₂, and in an earlier test by 38 in VN."}, "notes": ["The spectrum is that of independent particles, without local fields or spin–orbit coupling. The free electrons' damping isn't calculated, but taken as 0.1 eV. The transitions between bands are smeared by 0.1 eV, and their lifetimes, which would smooth peaks and dips, are left out.", "A reflectance is a flat surface's at normal incidence, and the colour is that of its mirror reflection in daylight. They and ε are means over polarisations. The film is free-standing and has that mean ε, and the sunlight is AM1.5G. The sphere is far smaller than the wavelength, and a value for a range is a mean over photon energy.", "These are the figures of the magnetic order that is given, and can change much with that order. The plasma energy and colour can be far off if the moments are false.", "The lowest plasmon is taken as the first energy at which ε₁ rises through zero with an ε₂ under 2, or under 5 if that zero is sharp.", "The remaining notes are on the crystal's structure and ground state.", "r²SCAN+U can choose the wrong magnetic order, or give one to a crystal that really has none."], "caution": "The crystal's structure or ground state is in some doubt; see the notes after the results.", "structure": {"cell": {"a": 5.494, "c": 7.549}, "sites": [["Sr", "4d", 0, 0.5, 0.25], ["Co", "2a", 0, 0, 0], ["Mn", "2b", 0, 0, 0.5], ["O", "4e", 0, 0, 0.2468], ["O", "8h", 0.2561, 0.2561, 0]], "relaxed_in": "r²SCAN+U (U = 2.3 eV on Co and 1.7 eV on Mn)", "starting_structure": "a calculated one from the Alexandria database"}, "values": {"unscreened_plasma_energy_of_free_electrons_eV": 2.93, "least_unscreened_plasma_energy_over_polarisations_eV": 2.88, "polarisation_of_plasmon_and_onset": "none, as they are those of the mean ε", "lowest_plasmon_eV": null, "interband_onset_eV": null, "reflectance_percent": {"450 nm": 27, "550 nm": 27, "633 nm": 26, "650 nm": 25}, "permittivity_at_633_nm": {"ε1": 5.7, "ε2": 5.8}, "interband_ε2": {"0.5 eV": 11, "0.75 eV": 3.7, "1 eV": 3.1, "1.25 eV": 2.2, "1.5 eV": 2.6, "2 eV": 6.3, "3 eV": 4.7, "5 eV": 2.3}, "colour_CIELAB": {"L*": 59, "a*": 1, "b*": 0, "C*": 1}, "sunlight_absorbed_by_an_opaque_piece_percent": 67, "daylight_through_a_10_nm_film_percent": 55, "width_of_hyperbolic_range_eV": 0.0, "absorption_of_a_small_sphere_in_water_um2_per_um3": {"400 to 700 nm": 18, "700 to 1350 nm": 16}, "mean_interband_ε2_from_800_to_2500_nm": 3.7}, "ground_state": {"method": "r²SCAN+U", "program": "dft", "energy_above_hull_meV_per_atom": 63, "magnetic_order": "ferromagnetic"}, "notes_on_the_results": {"notes": ["The free electrons' plasma energy is 2.93 eV (3.0 across c and 2.9 along c). The mean ε₁ first rises through zero at 1.22 eV, but with an ε₂ of 2.7 that is too damped to count as a plasmon. With such a loss a zero counts only if its width is under a fifth of its energy, and this one's width is 0.34 eV. The mean ε has no plasmon up to 24 eV. By axis, the lowest plasmons are: 1.30 eV across c and none under 8 eV (a zero at 1.10 eV is too damped) along c.", "Up to 8 eV, the mean ε₂ of the transitions between bands has local peaks of 6.9 at 2.1 eV, 4.6 at 4.5 eV and 3.2 at 5.7 eV. It is already over 1 at 0.3 eV, the lowest energy that is looked at, so no onset is given.", "At 633 nm, by axis, ε is 4.7 + 4.1i across c and 7.7 + 9.3i along c. Depending on the polarisation, it reflects 21% across c and 35% along c, a contrast of 14 points.", "Between 0.5 and 5 eV, a small sphere of it in water absorbs with its most prominent peak at 4.76 eV, where its cross-section for each volume is 60 μm² per μm³ and ε is 0.39 + 3.6i for the polarisation that absorbs most. The sphere's plasmon needs ε₁ near −3.5 and a small ε₂.", "From 2.77 eV to 2.99 eV, ε₁ is negative for one polarisation and positive for another, and that is the widest of several such stretches. But to count as hyperbolic it has to be larger in size than ε₂ in both, and no such range is 0.05 eV wide. Within that stretch it comes nearest at 2.88 eV, where ε is 3.3 + 4.2i across c and −0.39 + 5.7i along c.", "The remaining notes are on the crystal's structure and ground state.", "The crystal comes out as a metal with its U, which suits insulators: a U favours moments, and an order of charges or orbitals that would open a gap can be missed."]}, "run_times": {"this_property": ["r²SCAN+U single point with independent-particle optics (10 atoms, 10×10×10 k-mesh, 106 bands, k·p interpolation between the k-points, spin-polarised): 55 s on 16 vCPUs (AMD EPYC)."]}}